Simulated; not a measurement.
{"formula": "MnCr2Se4", "space_group": "C2/m", "property": "orbital make-up of the electronic states", "method": {"name": "r²SCAN, with Löwdin's projections of the states", "program": "our DFT code", "known_error": "In our tests on 61 crystals, our DFT code and VASP agreed within 0.05 eV on a centre and 1 point on a share nine times in ten, but another choice of orbitals often changes a share by 10 to 60% of itself, and typically moves a centre by 0.1 eV, or by 0.3 for an early metal's d and 0.7 for a metal's p."}, "notes": ["Our DFT code projects the states on free atoms' orbitals, made orthogonal by Löwdin's method, and our own script averages over energy, so counts and shares are approximate.", "A shell's centre is the mean energy of the middle 80% of its filled states, over all its element's atoms, and its marks are the means around their 10% and 90% points. Its count includes its share of the bonds, so a formally empty shell has one too.", "Energies are from the valence-band top, and states are counted down to −12 eV, or −17 for Cr 3d and Se 4p. A shell may have gaps between its marks, so its centre is a mean and needn't be a level. Weight in a distant band can pull a mark far out, and the centre too.", "The shares of the highest filled and the lowest empty state are means over any states that are degenerate with them. Those within 0.3 eV can differ, since a flatter band nearby can outweigh that state.", "The rest of the states lies in shells that aren't named, such as most elements' outer s, or in no orbital, as between the atoms. Most metals' empty p shells aren't projected on, so their neighbours' counts and shares take in part of that weight.", "These states are calculated without spin–orbit coupling, which would split Se 4p.", "The remaining notes are on the crystal's structure and ground state.", "A real form can lie above another if it is made at high pressure or temperature. DFT can also misrank two forms, as r²SCAN puts rutile above anatase, and hcp Co above bcc.", "r²SCAN can choose the wrong magnetic order, or give one to a crystal that really has none."], "caution": "The crystal's structure or ground state is in some doubt; see the notes after the results.", "values": {"filled_shells": {"Mn 3d": {"electrons_per_atom": 5.3, "centre_eV": -3.27, "lower_mark_eV": -4.6, "upper_mark_eV": -1.3}, "Cr 3d": {"electrons_per_atom": 4.7, "centre_eV": -2.34, "lower_mark_eV": -4.9, "upper_mark_eV": -1.1}, "Se 4p": {"electrons_per_atom": 4.7, "centre_eV": -3.14, "lower_mark_eV": -5.2, "upper_mark_eV": -1.0}}, "shares_within_0.3_eV_of_the_valence_band_top_percent": {"Se 4p": 73, "Mn 3d": 12, "Cr 3d": 12, "the rest": 3}, "shares_within_0.3_eV_of_the_conduction_band_bottom_percent": {"Cr 3d": 51, "Se 4p": 27, "Mn 3d": 11, "the rest": 10}, "shares_of_the_highest_filled_state_percent": {"Se 4p": 82, "Mn 3d": 11, "Cr 3d": 5, "the rest": 2}, "shares_of_the_lowest_empty_state_percent": {"Cr 3d": 60, "Se 4p": 20, "Mn 3d": 6, "the rest": 14}}, "structure": {"cell": {"a": 13.728, "b": 3.69, "c": 6.399, "beta": 117.77}, "sites": [["Mn", "2a", 0, 0, 0], ["Cr", "4i", 0.2565, 0, 0.2681], ["Se", "4i", 0.132, 0, 0.461], ["Se", "4i", 0.3635, 0, 0.0272]], "relaxed_in": "r²SCAN", "starting_structure": "a calculated one from the Materials Project"}, "ground_state": {"method": "r²SCAN", "program": "our DFT code", "energy_above_hull_meV_per_atom": 27, "magnetic_order": "antiferromagnetic"}, "notes_on_the_results": {"notes": ["The remaining notes are on the crystal's structure and ground state.", "The crystal lies 27 meV per atom above another structure of this formula, one built by analogy with a form of MnCr₂S₄, in space group Fd-3m.", "A non-collinear magnetic order, of which none was calculated, is likely to be lower.", "In its magnetic order, a distortion shifts atoms by up to 0.03 Å, which is averaged out in the structure that is given.", "Without a U, the gap in r²SCAN of a compound with moments on an open d shell can be several times too narrow."]}, "run_times": {"this_property": ["Our DFT code, r²SCAN single point with density of states (14 atoms, 120 k-points, 675-point k-mesh for the density of states, spin-polarised): 2.7 min on 16 vCPUs (AMD EPYC)."]}}